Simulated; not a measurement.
{"formula": "Ga2TaSbO8", "space_group": "Cmmm", "property": "spin–orbit splittings at the band edges", "method": {"name": "r²SCAN with spin–orbit coupling", "program": "dft", "known_error": "In our tests on 11 semiconductors with no atom heavier than tellurium, r²SCAN's split-off energies were typically 5% under the measured ones (in Carrier and Wei, arXiv:cond-mat/0403409), while its gaps are usually too narrow, and its spin splittings have had only one test against measurement (Sakano et al., arXiv:1205.3005)."}, "notes": ["The bands, and so the gap, were made self-consistent with spin–orbit coupling, with no atom moved.", "The crystal has an inversion, which with time reversal keeps every level twofold, so no band's spins are split.", "Coordinates of k are in the reciprocal axes of the conventional cell.", "The remaining notes are on the crystal's structure and ground state.", "The gap in r²SCAN is typically 20 to 30% too narrow, by our tests."], "structure": {"cell": {"a": 6.42, "b": 6.611, "c": 6.118}, "sites": [["Ga", "4k", 0, 0, 0.2489], ["Ta", "2b", 0.5, 0, 0], ["Sb", "2c", 0.5, 0, 0.5], ["O", "4g", 0.1947, 0, 0], ["O", "4h", 0.195, 0, 0.5], ["O", "8n", 0, 0.3047, 0.2494]], "relaxed_in": "r²SCAN", "starting_structure": "a calculated one from the Alexandria database"}, "values": {"r²SCAN_gap_without_the_coupling_eV": 2.35, "r²SCAN_gap_with_the_coupling_eV": 2.35, "valence_top_at": "Γ", "conduction_bottom_at": "zone-boundary point k = (0, 1, 0)", "valence_spin_splitting_meV": 0, "valence_spin_splitting_coefficient_α_eV_Å": 0, "conduction_spin_splitting_meV": 0, "conduction_spin_splitting_coefficient_α_eV_Å": 0}, "ground_state": {"method": "r²SCAN", "program": "dft", "energy_above_hull_meV_per_atom": 43, "magnetic_order": "none"}, "notes_on_the_results": {"notes": ["Without the coupling, neither edge is a threefold level that lies clear of the other bands, so no split-off energy is given."]}, "run_times": {"this_property": ["r²SCAN+SOC single point with band energies (12 atoms, 72 k-points, with a search for the band edges over many further k-points): 13 s on 16 vCPUs (AMD EPYC)."]}}